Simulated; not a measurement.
{"formula": "K2Mg(CO3)2", "space_group": "R-3m", "property": "the elastic constants, and the bulk, shear and Young's moduli, in a hybrid", "method": {"name": "small strains in a hybrid, starting from the crystal as relaxed in r²SCAN0", "program": "dft", "run_in": "r²SCAN0", "as_run": ["The DFT code strained the relaxed crystal in r²SCAN0. Its stresses are corrected for a coarse k-mesh by runs of r²SCAN."], "by_quantity": ["bulk modulus: r²SCAN0, Hill's mean"], "in_general": "The crystal is strained slightly along each independent direction, in the hybrid that relaxed it and its own magnetic order. Each cell's atoms are relaxed on a coarse k-mesh, and r²SCAN's change of stress on a fine one corrects for that, except in a magnetic or correlated insulator, or where a strain nearly closes r²SCAN's gap. The moduli are Hill's means at 0 K. The DFT code relaxes the crystal and each strained cell's atoms, and gives the stresses. Our own scripts combine them and fit the constants."}, "notes": ["The DFT code strained the relaxed crystal in r²SCAN0. Its stresses are corrected for a coarse k-mesh by runs of r²SCAN."], "caution": "Some of these results are doubtful; see the notes after them.", "values": {"bulk_modulus_in_GPa": 66, "shear_modulus_in_GPa": 29, "Young's_modulus_in_GPa": 77}, "structure": {"cell": {"a": 5.121, "c": 17.179}, "sites": [["K", "6c", 0, 0, 0.2101], ["Mg", "3a", 0, 0, 0], ["C", "6c", 0, 0, 0.4037], ["O", "18h", 0.144, 0.856, 0.5951]], "relaxed_in": "r²SCAN0", "starting_structure": "a calculated one from the Materials Project"}, "notes_on_the_results": {"notes": ["Elastic constants in GPa (atoms relaxed under strains of about 1%, x along a and y in the plane of a and b): C₁₁ = 186, C₁₂ = 56.9, C₁₃ = 32.2, C₃₃ = 65.8, C₄₄ = 11.0, C₁₄ = 0.5.", "A polycrystal, by Hill's mean: bulk modulus 66.0 GPa, shear modulus 29.4 GPa, Young's modulus 76.8 GPa, Poisson's ratio 0.31. The crystal is so anisotropic that the mean is only a rough guide, since Reuss's and Voigt's bounds put the shear modulus between 20.4 and 38.4 GPa.", "Held at r²SCAN0's lattice and not its own, and with its atoms relaxed, r²SCAN gives a bulk modulus of 69.6 GPa and a shear modulus of 26.8 GPa."]}, "run_times": {"this_calculation": ["r²SCAN relaxation in a fixed cell for the elastic constants (11 atoms, 196 k-points, 5 steps): 11 s on 4 vCPUs (AMD EPYC).", "r²SCAN relaxation in a fixed cell for the elastic constants, 4 runs (11 atoms, 196 k-points): from 10 s (5 steps) to 17 s (6 steps) on 16 vCPUs, summing to 48 s.", "r²SCAN0 relaxation in a fixed cell for the elastic constants, 4 runs (11 atoms, 25 k-points): from 10 s (4 steps) to 19 s (5 steps) on 16 vCPUs, summing to 57 s.", "r²SCAN single point for the elastic constants, 8 runs (11 atoms): from 4 s (25 k-points) to 13 s (196 k-points) on 4 vCPUs (AMD EPYC), summing to 59 s.", "Together these used 33 vCPU-minutes."]}}